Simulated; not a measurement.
{"film": "amorphous In–Ga–Zn oxide (In:Ga:Zn = 1:1:4)", "defect": "one H in an oxygen vacancy", "method": "Plane-wave PAW DFT in VASP 6.6.1, with the potentials In_d, Ga_d_GW, Zn, O and H, at 450 eV, in a periodic amorphous cell of about 72 metal atoms, made self-consistent at the one k-point (¼, ¼, ¼). Each run begins with a rough one in PBEsol, which in a charged cell gives a BRMIX warning, as it starts from neutral atoms. Every run is a single point at a structure that r²SCAN relaxed in our DFT code, in a cell that a learned potential had quenched. A defect's structure is a minimum from a search about one site. It needn't be the lowest there, nor its charge the stable one. The cell has one defect for about 100 O, and a uniform background cancels any charge. Its O are matched to the perfect film's by the least movement, which also names any vacant site, and a distance from the defect is from the nearest of that site and its H. r²SCAN and LAK are meta-GGAs, and HSE06 is a screened hybrid. A shift is a core electron's binding energy, as XPS sees it, less its element's mean in the perfect cell. An initial-state shift has no hole, and is that of the depth of r²SCAN's 1s level, for the metals too. A shift with the hole comes from the cost in total energy of taking an electron from one atom's O 1s, In 3d, Ga 2p or Zn 2p shell and out of the cell, while the valence electrons relax, without spin, and the atoms and the other core electrons are held. That cost less the 1s level's depth is set against its mean over eight O, or two atoms of that metal, drawn at random from the perfect cell, and the difference is added to the initial-state shift. A defect's cell is aligned with the perfect one on the levels of the half of the atoms that lie furthest from the defect. The atoms described are any hydroxyl's O, the nearest metal to any H on metal and, where electrons are trapped, the nearby metal or pair of metals whose spheres gain most s electrons in r²SCAN. Beside an H, those must also match the metals that hold the electrons in our DFT code. If that leaves no O or no metal, the most changed one is added, which is that within 4 Å whose 1s level the defect moves most, up or down. In, Ga and Zn count as bonded to O within 2.65, 2.35 and 2.5 Å, and to H within 2.45, 2.2 and 2.25, and H to O within 1.3.", "film's_making": "The film is modelled by 6 cubic, periodic and stoichiometric cells of 156 atoms, with no surface and no hydrogen of their own. A learned potential cooled each from a melt, at 10 K/ps from 1,900 to 700 K, at no pressure. 2 more of this film's cells were dropped for beginning to crystallise. r²SCAN relaxed the cells to zero pressure, though a cube keeps a shear stress of about 1 GPa, and aged them: it put a vacancy (neutral, and +2) or a proton at each O, or a hydride beside each metal atom, relaxed, undid that and relaxed again, and kept any form that was over 0.04 eV lower with no O–O or metal–metal bond. A wider search can still find lower ones. A sputtered or ALD film isn't made so, and its structure may differ.", "known_errors": "An initial-state shift can have the wrong sign beside a defect: in our first 450 or so defects, r²SCAN's hole added 0.4 to 1.0 eV at a hydroxyl, and took 0.3 to 1.0 eV from a metal with trapped electrons, 0.2 ± 0.1 from a hydride's metal and 0.1 ± 0.2 from an O beside a vacancy. Beside a charged defect that was alone, with no free carriers, the shifts would be roughly 0.2 eV higher for each positive charge and lower for each negative one, which can be 100% of them, and that isn't added. The few drawn atoms leave the zero of the shifts with a hole unsure by about 0.04 eV, or 8% of a shift of 0.5 eV. In five defects' cells, a cutoff of 600 eV or four k-points moved r²SCAN's shifts by at most 0.01 eV, or 2% of their mean size. Between gases, such shifts were within about 5% of those of PySCF with all electrons, though each metal had only two or three gases. No larger cell was tried, and no second code has repeated a film.", "lab_check": "Against hydroxyls' measured O 1s shifts in eight crystalline hydroxides and oxyhydroxides, r²SCAN's were 14% (0.16 eV) off on average, mostly too small, which passes our bar of 25%. LAK's and HSE06's were 12% off. In amorphous InGaZnO₄, ZnGa₂O₄ and ZnAl₂O₄, seven separations of O 1s from a metal's line, less the same in that metal's own oxide, were 92% (0.23 eV) off in r²SCAN, which misses that bar, though the sources themselves scatter by 0.1 to 0.3 eV. The shifts of metal–metal bonds in GaSe and InSe had the right sign and were 33% too small, but are too few for a test. No shift at a vacancy or a hydride was checked.", "series": "XPS shifts: single H atoms in oxygen vacancies in amorphous In–Ga–Zn oxide (In:Ga:Zn = 1:1:4)", "cell": {"name": "cell 4, site 130", "atoms_with_no_defect": "In12 Ga12 Zn48 O84", "side_Å": 12.52, "film's_density_g/cm³": 5.7}, "charge": "−1", "hydrogen_is": "H on metal", "metals_about_the_vacant_site_in_the_perfect_film": "InZn2", "atoms_within_4_Å_of_the_defect_or_described_below,_by_their_numbers_in_this_cell,_xyz_in_Å": "the vacant site: -0.19 -0.35 0.06; H 155: 0.00 0.00 0.00; Zn 42: -0.35 1.40 0.86; Zn 37: 0.39 0.22 -1.66; In 2: -0.11 -2.38 1.60; O 134: -1.13 1.57 -2.07; Zn 53: 1.92 -0.03 2.11; O 107: 1.05 1.70 2.14; O 84: 0.05 -1.39 -2.69; O 86: -1.79 1.07 2.15; O 127: 2.05 1.27 -1.84; Ga 23: -0.85 -2.69 -1.79; O 120: -2.25 -2.00 1.67; O 126: -0.41 -3.50 -0.17; O 145: 0.17 -0.90 3.16; O 137: -0.96 3.19 0.24; O 85: -2.56 -2.04 -1.56; O 116: 3.32 0.08 0.70; Zn 70: -3.45 -1.60 0.13; Ga 13: -2.12 2.83 -1.20; In 10: -2.08 -0.65 3.34; Zn 31: -3.29 1.82 1.31; Ga 19: 2.54 -2.94 2.17", "about_this_form": ["A wider search in r²SCAN has since found a lower form at this site and charge.", "Its H is bonded as at charge +1, and metals nearby trap the two further electrons. Except in Ga-rich films with no In, such forms nearly always lie over their site's form at +1 in HSE06, even with the Fermi level at the conduction edge.", "The film doesn't go back once this defect is undone, so its changes include a lasting rearrangement."], "atoms": [{"line": "O 1s of atom 116", "is": "the most changed O within 4 Å", "neighbours_(and_how_many_O_each_metal_has)": "Zn at 1.91 Å (4 O), Zn at 1.98 Å (4 O), Zn at 1.99 Å (4 O)", "from_the_defect_Å": 3.39, "in_the_perfect_film": "Ga at 1.87 Å (4 O), Zn at 1.96 Å (4 O), Zn at 2.04 Å (4 O), In at 2.33 Å (6 O)", "moved_from_there_Å": 2.52, "initial-state_shift_in_r²SCAN_eV": -0.56, "of_which_the_change_from_the_perfect_film_eV": -1.3, "shift_with_the_hole_eV": {"r²SCAN": -0.8, "LAK": -0.84, "HSE06": -0.86}}, {"line": "Zn 2p of atom 42", "is": "the nearest metal to an H on metal", "neighbours": "O at 1.92, 1.96 and 1.98 Å; H at 1.68 Å; nearest metal Zn at 2.89 Å", "from_the_defect_Å": 1.68, "in_the_perfect_film": "O at 1.90, 1.94, 2.00 and 2.05 Å; nearest metal Zn at 2.82 Å", "moved_from_there_Å": 0.14, "initial-state_shift_in_r²SCAN_eV": 0.44, "of_which_the_change_from_the_perfect_film_eV": 0.59, "shift_with_the_hole_eV": {"r²SCAN": 0.14, "LAK": 0.08, "HSE06": 0.1}}, {"line": "Ga 2p of atom 19", "is": "a metal with a share of the trapped electrons", "neighbours": "O at 1.88, 1.96 and 2.00 Å; nearest metal In at 2.77 Å", "from_the_defect_Å": 4.32, "in_the_perfect_film": "O at 1.82, 1.87, 1.87 and 1.90 Å; nearest metal In at 2.97 Å", "moved_from_there_Å": 0.82, "s_electrons_gained_in_r²SCAN": 0.1, "initial-state_shift_in_r²SCAN_eV": 0.68, "of_which_the_change_from_the_perfect_film_eV": -0.09, "shift_with_the_hole_eV": {"r²SCAN": 0.06, "LAK": 0.08, "HSE06": 0.07}}, {"line": "In 3d of atom 2", "is": "a metal with a share of the trapped electrons", "neighbours": "O at 2.08, 2.12, 2.17 and 2.17 Å; nearest metal Ga at 2.77 Å", "from_the_defect_Å": 2.55, "in_the_perfect_film": "O at 2.07, 2.10, 2.12, 2.21, 2.30 and 2.33 Å; nearest metal Zn at 2.97 Å", "moved_from_there_Å": 0.56, "s_electrons_gained_in_r²SCAN": 0.08, "initial-state_shift_in_r²SCAN_eV": 0.24, "of_which_the_change_from_the_perfect_film_eV": 0.33, "shift_with_the_hole_eV": {"r²SCAN": -0.22, "LAK": -0.26, "HSE06": -0.22}}], "other_atoms_within_4_Å": {"columns": "the atom (and its neighbours), its distance from the defect in Å, its initial-state shift in r²SCAN, and the change in that from the perfect film, in eV", "rows": ["Zn 37 (3 O and 1 H, was 4 O) 1.72 0.52 0.72", "O 134 (GaZn2, was InGaZn2) 2.83 -0.03 -0.18", "Zn 53 (4 O) 2.85 -0.05 -0.01", "O 107 (Zn4) 2.93 -0.27 -0.18", "O 84 (InGaZn) 2.95 -0.35 0.10", "O 86 (InZn3) 2.98 -0.45 -0.10", "O 127 (In2Zn) 3.04 -0.13 0.13", "Ga 23 (4 O) 3.06 0.13 0.04", "O 120 (In2Zn2) 3.09 0.23 -0.02", "O 126 (InGaZn2) 3.17 0.86 0.12", "O 145 (In3Zn2, was In3Zn) 3.17 -0.13 -0.19", "O 137 (Ga2Zn, was Ga2Zn2) 3.34 0.28 -0.41", "O 85 (InGaZn) 3.34 0.18 0.07", "Zn 70 (4 O) 3.50 0.22 0.04", "Ga 13 (4 O) 3.73 -0.09 -0.22", "In 10 (6 O) 3.80 -0.29 0.00", "Zn 31 (4 O) 3.98 0.58 -0.25"]}, "initial-state_shifts_in_r²SCAN_of_the_cell's_83_O": {"mean_change_from_the_perfect_film_of_the_11_within_4_Å_eV": -0.18, "greatest_eV": {"here": 1.22, "at_the_same_sites_in_the_perfect_film": 1.42}, "number_over_+0.8_eV": {"here": 4, "at_the_same_sites_in_the_perfect_film": 3}}, "rough_addition_to_the_shifts_beside_the_defect_if_it_were_alone,_with_no_background_or_free_carriers,_as_a_point_charge_in_the_film's_calculated_static_permittivity_eV": -0.22, "mean_seconds_for_one_hole_on_16_vCPUs,_with_the_last_two_starting_from_r²SCAN's_orbitals": {"the start in PBEsol": 230, "r²SCAN": 328, "LAK": 379, "HSE06": 2332}, "run_times": ["r²SCAN ground state, with core levels and field gradients, in VASP, 2 runs (156 atoms): 461 to 666 s each on 16 vCPUs (AMD EPYC, Intel Xeon).", "single points with a core hole in r²SCAN, then LAK, then HSE06, in VASP, 4 runs (156 atoms): 2,913 to 3,711 s each on 16 vCPUs (AMD EPYC, Intel Xeon).", "LAK ground state, with core levels and field gradients, in VASP (156 atoms): 459 s on 16 vCPUs (AMD EPYC).", "HSE06 ground state, with core levels and field gradients, in VASP (156 atoms): 2,689 s on 16 vCPUs (Intel Xeon)."]}